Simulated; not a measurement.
{"formula": "KPtGe2", "space_group": "Cmcm", "property": "Bader charges", "method": {"name": "r²SCAN, with Bader's analysis of the density", "program": "our DFT code", "known_error": "In our tests on over 100 crystals, our DFT code's and VASP's mean charges of an element differed by 0.01 e in the median, and by about 0.3 e at most, in perchlorates, where our DFT code's match a calculation with all the electrons."}, "notes": ["A Bader charge is not an oxidation state: in a salt it's usually smaller, and in an alloy it also counts how the atoms share the space.", "Our own script averages the atoms' charges, and gives any maximum of the density on a bond between two like atoms of a non-metal or metalloid to those atoms.", "Electrons between the atoms, as in an electride, count as an atom's unless the density has a maximum there.", "The values leave out spin–orbit coupling."], "values": {"mean_charges_e": {"K": 0.77, "Pt": -1.06, "Ge": 0.15}, "mean_basin_volumes_Å3": {"K": 21.0, "Pt": 25.1, "Ge": 23.6}}, "structure": {"cell": {"a": 4.073, "b": 12.62, "c": 7.268}, "sites": [["K", "4c", 0, 0.045, 0.25], ["Pt", "4c", 0, 0.7766, 0.25], ["Ge", "8f", 0, 0.3256, 0.0522]], "relaxed_in": "r²SCAN", "starting_structure": "a calculated one from the Alexandria database"}, "ground_state": {"method": "r²SCAN", "program": "our DFT code", "energy_above_hull_meV_per_atom": 16, "magnetic_order": "none"}, "run_times": {"this_property": ["Our DFT code, r²SCAN single point with Bader charges (8 atoms, 480 k-points): 53 s on 4 vCPUs (Intel Xeon)."]}}